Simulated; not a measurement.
{"material": "amorphous Si₅₀N₃₅H₁₅ at 2.273 g/cm³", "nominal_atomic_percent": {"H": 15.0, "N": 35.0, "Si": 50.0}, "how_its_cells_were_made": "Learned potentials (NEPs) cooled 6 melts of about 112 atoms (starting temperature 3500 to 3900 K) at 7.7 to 120 K/ps, at the stated density. Of several coolings of each, the amorphous one of lowest energy was annealed by the learned potential PET-MAD. The amorphous ones were 6 from NEP89. VASP, in r²SCAN+rVV10 without spin, then relaxed each glass's atoms at 0 K. Springs hindered gas molecules from forming while it was hot. The density is an input. So fast a quench leaves far more dangling bonds than a real film has, and the composition may really crystallise or unmix.", "cells": 6, "density": {"method": "It's an input.", "g_per_cm3": 2.27}, "pressure": {"method": "The static pressure at that density, in r²SCAN+rVV10 by our DFT code.", "known_error": "It was within 1.5 GPa of VASP's in 19 films. It depends on the quench, and isn't a prediction of a deposited film's stress.", "gpa": -3.3}, "thermal_conductivity": {"method": "Calculated by the harmonic theory of Allen and Feldman, in r²SCAN+rVV10 without spin, by our plane-wave PAW DFT code. That relaxed each cell's atoms again at its volume, to 0.003 eV/Å, and found its force constants by perturbation theory, at 500 eV and the k-point (¼, ¼, ¼). They were interpolated to 4×4×4 wavevectors, with the long-ranged forces of the Born charges. Those forces are left out in cells 2, 3 and 5, and the levels there are smeared by 0.05 eV. A mode's diffusivity sums its couplings to the others by the heat flux, and we gave that sum's delta function a Gaussian's standard deviation of 1.4 to 1.5 meV, which is four spacings of the lower half of the modes. The modes have Bose–Einstein statistics, and the structure is frozen at every temperature. Anharmonicity, the long free paths of sound waves, any electrons' heat and a film's interfaces are left out.", "known_error": "It failed its check, and can read far too low. For 17 films of silicon nitride, silicon and carbon at room temperature, it gave a median 0.7 of the measured value, and 0.4 to 1.0 for eight in ten. It told them apart no better than one constant does. Hydrogenated silicon came out at a third of the measured value, and a bulk diamond-like carbon at under a tenth. Three carbon films read 0.8 to 1.5 at room temperature, and 0.4 to 0.9 at 100 K.", "numerical_tests": "In tests on ten networks' cells, more k-points moved the value at 300 K by 1% or less, and the Born charges' forces by up to 3%. Twice the atoms raised silicon's by 11%. VASP's force constants, with our own sum, agreed within about 1% in one cell.", "cautions": ["Some of these results are doubtful; see the notes after them."], "at_300_k_w_per_m_k": 0.77, "its_standard_error_over_the_cells": 0.02, "by_cell_at_300_k_w_per_m_k": {"1": 0.832, "2": 0.721, "3": 0.771, "4": 0.764, "5": 0.74, "6": 0.79}, "thermal_diffusivity_at_300_k_mm2_per_s": 0.441, "by_temperature_w_per_m_k": {"100 K": 0.364, "150 K": 0.528, "200 K": 0.639, "250 K": 0.715, "300 K": 0.77, "400 K": 0.839, "500 K": 0.879, "600 K": 0.904}, "notes_on_the_results": {"cautions": ["In cells 1, 3, 4, 5 and 6, halving or doubling the Gaussian changes the value at 100 K by 12 to 15%.", "Cell 2: Its response to a field was very uneven, or off by over 10% by the program's estimate, so it was run again without the field."]}}, "minimum_thermal_conductivity": {"method": "Cahill and Pohl's formula, for comparison, with the speeds of sound from Voigt's averages of VASP's r²SCAN+rVV10 elastic constants. For those a learned potential proposed how the ions follow a strain.", "known_error": "For 17 films, the value at 300 K was a median 0.75 of the measured one, and 0.55 to 1.5 for eight in ten. It told them apart no better than one constant does.", "longitudinal_and_transverse_speeds_km_per_s": [7.78, 4.68], "at_300_k_w_per_m_k": 1.3, "at_high_temperature_w_per_m_k": 1.6}, "thermodynamics": {"method": "Our harmonic sums over the same r²SCAN+rVV10 modes of our DFT code, at constant volume.", "known_error": "They weren't checked against measurements. They leave out anharmonicity, expansion, the glass transition and the configurational entropy.", "heat_capacity_j_per_g_k": {"100 K": 0.23, "150 K": 0.397, "200 K": 0.543, "250 K": 0.667, "300 K": 0.768, "400 K": 0.915, "500 K": 1.01, "600 K": 1.08}, "vibrational_entropy_at_300_k_j_per_k_and_mole_of_atoms": 12.3, "zero_point_energy_mev_per_atom": 114.0}, "vibrations": {"method": "Our sums over the same harmonic r²SCAN+rVV10 modes and Allen–Feldman diffusivities of our DFT code, with the cells pooled. A participation ratio is 1 where all atoms share a mode's energy equally.", "known_error": "They weren't checked against measurements. In four cells of various glasses, VASP's wavenumbers agreed within about 5 cm⁻¹ (root mean square). So small a cell describes the lowest band poorly, and overstates a localised mode's participation ratio.", "columns": ["per cent of the modes", "their mean diffusivity in mm²/s", "per cent of the conductivity at 300 K", "their mean participation ratio at Γ", "per cent of the infrared intensity at Γ, by the Born charges of cells 1, 4 and 6"], "by_wavenumber_per_cm": {"0 to 200": [13.1, 0.831, 40.7, 0.33, 0.7], "200 to 400": [26.3, 0.487, 41.9, 0.43, 3.2], "400 to 600": [20.0, 0.247, 12.6, 0.32, 8.1], "600 to 800": [14.0, 0.097, 2.3, 0.16, 27.4], "800 to 1000": [17.8, 0.135, 2.4, 0.18, 45.2], "1000 to 1200": [3.5, 0.073, 0.2, 0.07, 6.8], "1200 to 1400": [0.2, 0.013, 0.0, 0.01, 0.1], "1400 to 1600": [0.1, 0.0, 0.0, 0.02, 0.0], "1600 to 1800": [0.1, 0.149, 0.0, 0.01, 4.3], "1800 to 2000": [0.1, 0.0, 0.0, 0.01, 0.0], "2000 to 2200": [2.1, 0.002, 0.0, 0.01, 2.3], "2200 to 2400": [1.8, 0.001, 0.0, 0.01, 1.8], "3400 to 3600": [0.5, 0.0, 0.0, 0.01, 0.1], "3600 to 3800": [0.1, 0.0, 0.0, 0.01, 0.1]}}, "dielectric_response": {"method": "Perturbation theory in r²SCAN+rVV10 by our DFT code, on a shifted 2×2×2 mesh, with the ions' part from the harmonic modes at Γ. One soft mode can dominate that part in a cell, so these are medians over cells 1, 4 and 6.", "known_error": "These weren't checked against measurements, and defect levels in a quenched cell's gap can inflate them. In 16 cells the electronic constant was a median 7% above that of a method in VASP, and the static one 11%.", "electronic_dielectric_constant": 6.03, "static_dielectric_constant": 10.0, "mean_born_charges_e": {"H": -0.43, "N": -2.77, "Si": 2.08}}, "run_times": ["r²SCAN+rVV10 relaxation, perturbation theory with a field and Allen–Feldman sums in our DFT code, 4 runs (112 atoms): 877 to 965 s each on 16 vCPUs (AMD EPYC).", "r²SCAN+rVV10 relaxation, perturbation theory and Allen–Feldman sums in our DFT code, 3 runs (112 atoms): 745 to 897 s each on 16 vCPUs (AMD EPYC)."]}